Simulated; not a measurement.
{"property": "hyperfine couplings of a paramagnetic defect, as ESR and ENDOR would see them", "host": "wurtzite GaN", "formula": "GaN", "defect": "B on a site of Ga next to a vacancy of Ga", "symbol": "B_Ga–v_Ga", "charge": -2, "spin_S": "1/2", "method": "Every coupling is calculated by DFT, and not measured, in the plane-wave PAW program VASP 6.6.1 (a patched build), with the tensors as in Szász, Hornos, Marsman and Gali (Phys. Rev. B 88, 075202). Each is under its method's name: the screened hybrid HSE06; DD-PBE0, an unscreened hybrid with a share of 1/ε∞ = 0.184 of exact exchange (with ε∞ from r²SCAN in our DFT code); the meta-GGA r²SCAN; or the GGA PBEsol. With less exact exchange a trapped carrier tends to spread further. The cell has 156 sites, on r²SCAN's lattice from our DFT code, with the Γ point alone, a cutoff of 405 eV and the PAW files B, Ga_d_GW and N. The starting structure and the spin came from an earlier search over sites, shapes and spins, in r²SCAN and HSE06 in our DFT code. HSE06 relaxed it at that spin, aiming at forces under 0.05 eV/Å. Each method was then made self-consistent at that one structure and spin, from HSE06's orbitals. To show the one k-point's error, which is probably smaller in the hybrids, PBEsol was also run on a 2×2×2 Monkhorst–Pack mesh. The contact term includes VASP's perturbative term for the core's polarisation at B and N, which VASP finds with a GGA's potential in every method. It leaves out the frozen core's polarisation at Ga. The calculation is scalar-relativistic, with no spin–orbit coupling, and so has no g shift and no orbital term. It has no vibrations either. Nuclear spins, moments and abundances are from EasySpin's table, after Stone (IAEA INDC(NDS)-0658 and 0650).", "lab_check": "For nuclei other than transition-metal guests' own, the method passed its check against 73 measured couplings of 45 centres: HSE06's median error in a coupling's size was 7%, with 65 within 30%. DD-PBE0's was 7%, r²SCAN's 10% and PBEsol's 19%. HSE06's median error in 16 measured quadrupole couplings' sizes was 8%, and 58 of 71 centres had the point group of their source's model. Signs weren't checked, and many of the measured values were read from abstracts or from others' tables. Another 8 measured centres have no finished calculation.", "known_error": "In tests in HSE06 on a few centres, the largest coupling of the atom with the most spin changed by up to 7% in a cell twice as large (5 centres, in SiC, AlN, Si₃N₄ and HfO₂), by up to 3% with a higher cutoff and finer grids (9 centres), and by under 1% when relaxed further (10). In the first two of those tests, weaker couplings changed by up to 11% and 6%. All of those were at the Γ point. For five more centres in smaller cells of InGaZnO₄, In₂O₃ and ZnO, three of them at a mean-value point, the higher cutoff and finer grids changed none by over 4%. In narrower gaps the spin reaches further, and the errors are larger: for Se⁺ in Si, in PBEsol, 512 sites on a mesh changed the nearest Si's coupling by about 20%, and a weaker one by over a factor of two. Each PAW file was tested on a few small radicals or free ions, against all-electron X2C in PySCF in the same functional, with the coupling's operator by our own code. Each isotope below has VASP's error in a for the worst test with s-like spin, and for the worst with pure p or d spin, whose a comes from polarisation alone, where there was such a test. Those errors are percentages of the all-electron HSE06 value, and a positive one lies on the side away from zero. With p or d spin, much of r²SCAN's and PBEsol's difference from HSE06 in a is this error in the core's treatment, so b and the atoms' spins compare the functionals more fairly. The field gradients weren't tested in that way. Quadrupole couplings of B, Zn, Ga, Ge and In may be somewhat off. Searching 61 defects again, with three times the random moves, found a lower state at 7 of their 183 stable charges (4%).", "definitions": "Couplings are for H = S·A·I, with the state's whole spin S, and include the sign of the isotope's magnetic moment. The isotropic part a is the contact term. The axial part b is half of the dipolar principal value of largest size, so an axial tensor has a + 2b along its axis and a − b across it. At g = 2, 28.0 MHz splits a line by 1 mT. Vzz is the electric field gradient's principal value of largest size, and η is |Vxx − Vyy|/|Vzz|. In the methods other than HSE06, b and Vzz are from the principal values whose axes lie nearest to HSE06's. An atom's spin is the net spin, in electrons, of all the space that is nearer to it than to any other atom, so a vacancy's is shared among its neighbours. The parts by angular momentum are those within its PAW sphere, which misses much of a diffuse orbital and can take in some of a neighbour's. Places are in Å from the defect's middle. They and the axes are in the Cartesian frame of the primitive cell below. A small v is a vacancy.", "structure_in_HSE06": {"in_words": "One B lies on a 4-fold site of Ga, with 4 N at 1.60 to 1.66 Å. A 4-fold site of Ga is empty, 3.26 Å from the B.", "atoms_as_element_x_y_z_spin": ["B -0.81 -1.42 0.00 -0.01", "N -1.02 0.04 -0.62 0.85", "N 0.55 -2.14 -0.55 0.00", "N -2.17 -2.17 -0.56 0.07", "N -0.79 -1.37 1.67 0.00", "N 2.52 0.43 -0.70 0.02", "N 0.80 1.41 2.12 0.02", "N 0.80 3.43 -0.70 0.00"]}, "spin_on_all_atoms_by_element": {"HSE06": {"B": -0.01, "Ga": 0.0, "N": 1.02}, "DD-PBE0": {"B": -0.01, "Ga": 0.0, "N": 1.01}, "r²SCAN": {"B": -0.01, "Ga": -0.01, "N": 1.02}, "PBEsol": {"B": -0.01, "Ga": 0.01, "N": 0.99}, "PBEsol on the mesh": {"B": -0.01, "Ga": 0.01, "N": 0.99}}, "isotopes": {"¹¹B": {"I": "3/2", "γ/2π_MHz/T": 13.663, "Q_barn": 0.04059, "natural_abundance_percent": 80.1, "tests_on_radicals": {"with s-like spin": {"all_electron_a_in_HSE06_MHz": 375, "VASP's_error_percent": {"HSE06": 1, "r²SCAN": 2, "PBEsol": 4}}, "with pure p spin": {"all_electron_a_in_HSE06_MHz": -22.0, "VASP's_error_percent": {"HSE06": 99, "r²SCAN": -81, "PBEsol": 5}}, "VASP's_error_in_b_in_HSE06_percent": 2}}, "¹⁴N": {"I": "1", "γ/2π_MHz/T": 3.078, "Q_barn": 0.02044, "natural_abundance_percent": 99.632, "tests_on_radicals": {"with s-like spin": {"all_electron_a_in_HSE06_MHz": 127, "VASP's_error_percent": {"HSE06": 2, "r²SCAN": 13, "PBEsol": 5}}, "with pure p spin": {"all_electron_a_in_HSE06_MHz": 26.2, "VASP's_error_percent": {"HSE06": 6, "r²SCAN": 67, "PBEsol": 22}}, "VASP's_error_in_b_in_HSE06_percent": 3}}, "⁶⁹Ga": {"I": "3/2", "γ/2π_MHz/T": 10.248, "Q_barn": 0.171, "natural_abundance_percent": 60.108, "tests_on_radicals": {"with s-like spin": {"all_electron_a_in_HSE06_MHz": 1783, "VASP's_error_percent": {"HSE06": -1, "r²SCAN": -3, "PBEsol": 0}}, "with pure p spin": {"all_electron_a_in_HSE06_MHz": -310, "VASP's_error_percent": {"HSE06": 22, "r²SCAN": 31, "PBEsol": 5}}, "VASP's_error_in_b_in_HSE06_percent": -2}}}, "about_the_shells": "No symmetry was imposed on the runs. The approximate point group has those of the crystal's operations that keep the nearby atoms within 0.07 Å (0.2 Å in a flexible network, if its bonds match), and the main spins and their couplings within 15%, in HSE06 or on a mesh if one was run. Spins and tensors are averaged over it, since the supercell and its k-point often have less symmetry than the defect. Where they split like nuclei by more than that, the group found is too low. A shell is the nuclei of one element that lie about as far from the defect's middle and whose principal values match within about 5% of the largest, by symmetry or by chance. Its values are their mean, and its place, neighbours and axis are those of one of them. Only the defect's own atoms, those with the most spin and the most strongly coupled are given, and none that lies nearly as close to the defect's image in the next cell. The values are for one frozen structure, whose spin can be gathered on fewer atoms than ESR finds. A real centre that hops or tunnels between like distortions shows their average, and one on another of the host's sites may differ.", "approximate_point_group": "C1", "shells": [{"nucleus": "¹¹B", "count": 1, "role": "the defect's own", "place_Å": "-0.81 -1.42 0.00", "from_the_nearest_atom_with_the_most_spin_Å": 1.6, "neighbours": "4 N at 1.60 to 1.66 Å", "spin_on_each_atom": {"HSE06": -0.012, "DD-PBE0": -0.011, "r²SCAN": -0.015, "PBEsol": -0.005, "PBEsol on the mesh": -0.005}, "spin_in_its_sphere_in_HSE06": {"s": -0.005, "p": -0.016}, "isotropic_a_MHz": {"HSE06": -22.9, "DD-PBE0": -21.5, "r²SCAN": -25.8, "PBEsol": -14.5, "PBEsol on the mesh": -14.7}, "core's_part_of_a_in_HSE06_MHz": 2.32, "axial_b_MHz": {"HSE06": 2.89, "DD-PBE0": 2.81, "r²SCAN": 2.61, "PBEsol": 2.0, "PBEsol on the mesh": 2.07}, "principal_values_in_HSE06_MHz": [-26.2, -25.3, -17.1], "axis_of_b_in_HSE06": "-0.17 0.90 -0.41", "quadrupole_coupling_eQVzz/h_MHz": {"HSE06": -0.27, "DD-PBE0": -0.28, "r²SCAN": -0.31, "PBEsol": -0.39, "PBEsol on the mesh": -0.37}, "η_in_HSE06": 0.85}, {"nucleus": "¹⁴N", "count": 1, "role": "the one with the most spin in HSE06", "place_Å": "-1.02 0.04 -0.62", "neighbours": "1 B at 1.60 Å and 2 Ga at 1.99 to 2.00 Å", "spin_on_each_atom": {"HSE06": 0.851, "DD-PBE0": 0.826, "r²SCAN": 0.808, "PBEsol": 0.609, "PBEsol on the mesh": 0.622}, "spin_in_its_sphere_in_HSE06": {"s": 0.024, "p": 0.553}, "isotropic_a_MHz": {"HSE06": 37.5, "DD-PBE0": 34.1, "r²SCAN": 61.4, "PBEsol": 21.0, "PBEsol on the mesh": 21.6}, "core's_part_of_a_in_HSE06_MHz": -40.7, "axial_b_MHz": {"HSE06": 39.7, "DD-PBE0": 38.8, "r²SCAN": 38.2, "PBEsol": 28.2, "PBEsol on the mesh": 28.9}, "principal_values_in_HSE06_MHz": [117, -2.65, -1.6], "axis_of_b_in_HSE06": "0.83 0.44 0.34", "quadrupole_coupling_eQVzz/h_MHz": {"HSE06": 3.7, "DD-PBE0": 3.54, "r²SCAN": 3.31, "PBEsol": 1.66, "PBEsol on the mesh": 1.77}, "η_in_HSE06": 0.33}, {"nucleus": "⁶⁹Ga", "count": 1, "place_Å": "-2.35 1.37 0.02", "from_the_nearest_atom_with_the_most_spin_Å": 1.99, "neighbours": "4 N at 1.93 to 1.99 Å", "spin_on_each_atom": {"HSE06": -0.007, "DD-PBE0": -0.006, "r²SCAN": -0.008, "PBEsol": -0.003, "PBEsol on the mesh": -0.003}, "spin_in_its_sphere_in_HSE06": {"s": -0.006, "p": -0.012, "d": 0.007}, "isotropic_a_MHz": {"HSE06": -101, "DD-PBE0": -95.6, "r²SCAN": -102, "PBEsol": -76.8, "PBEsol on the mesh": -77.8}, "axial_b_MHz": {"HSE06": -1.83, "DD-PBE0": -1.56, "r²SCAN": -2.17, "PBEsol": -1.03, "PBEsol on the mesh": -1.05}, "principal_values_in_HSE06_MHz": [-104, -100.0, -97.4], "axis_of_b_in_HSE06": "0.82 -0.46 -0.34", "quadrupole_coupling_eQVzz/h_MHz": {"HSE06": 17.5, "DD-PBE0": 17.3, "r²SCAN": 16.6, "PBEsol": 15.0, "PBEsol on the mesh": 15.0}, "η_in_HSE06": 0.08}, {"nucleus": "⁶⁹Ga", "count": 1, "place_Å": "-0.75 0.45 -2.56", "from_the_nearest_atom_with_the_most_spin_Å": 2.0, "neighbours": "4 N at 1.93 to 2.00 Å", "spin_on_each_atom": {"HSE06": -0.005, "DD-PBE0": -0.004, "r²SCAN": -0.007, "PBEsol": -0.001, "PBEsol on the mesh": -0.002}, "spin_in_its_sphere_in_HSE06": {"s": -0.005, "p": -0.011, "d": 0.008}, "isotropic_a_MHz": {"HSE06": -95.4, "DD-PBE0": -90.7, "r²SCAN": -98.1, "PBEsol": -72.8, "PBEsol on the mesh": -74.4}, "axial_b_MHz": {"HSE06": -2.99, "DD-PBE0": -2.79, "r²SCAN": -3.27, "PBEsol": -2.19, "PBEsol on the mesh": -2.2}, "principal_values_in_HSE06_MHz": [-101, -95.2, -89.7], "quadrupole_coupling_eQVzz/h_MHz": {"HSE06": -17.1, "DD-PBE0": -16.9, "r²SCAN": -16.3, "PBEsol": -15.4, "PBEsol on the mesh": -15.5}, "η_in_HSE06": 0.98}, {"nucleus": "⁶⁹Ga", "count": 1, "place_Å": "-2.33 -4.07 0.00", "from_the_nearest_atom_with_the_most_spin_Å": 4.36, "neighbours": "4 N at 1.93 to 1.99 Å", "spin_on_each_atom": {"HSE06": 0.011, "DD-PBE0": 0.012, "r²SCAN": 0.012, "PBEsol": 0.011, "PBEsol on the mesh": 0.012}, "spin_in_its_sphere_in_HSE06": {"s": 0.002, "p": 0.009, "d": 0.001}, "isotropic_a_MHz": {"HSE06": 38.4, "DD-PBE0": 38.4, "r²SCAN": 39.8, "PBEsol": 32.9, "PBEsol on the mesh": 41.4}, "axial_b_MHz": {"HSE06": 6.5, "DD-PBE0": 6.88, "r²SCAN": 7.13, "PBEsol": 6.69, "PBEsol on the mesh": 6.77}, "principal_values_in_HSE06_MHz": [51.4, 32.0, 31.9], "axis_of_b_in_HSE06": "-0.01 0.95 -0.33", "quadrupole_coupling_eQVzz/h_MHz": {"HSE06": 7.66, "DD-PBE0": 7.72, "r²SCAN": 7.42, "PBEsol": 6.11, "PBEsol on the mesh": 6.36}, "η_in_HSE06": 0.65}, {"nucleus": "¹⁴N", "count": 1, "place_Å": "-2.17 -2.17 -0.56", "from_the_nearest_atom_with_the_most_spin_Å": 2.5, "neighbours": "1 B at 1.66 Å and 3 Ga at 1.99 to 2.00 Å", "spin_on_each_atom": {"HSE06": 0.068, "DD-PBE0": 0.071, "r²SCAN": 0.073, "PBEsol": 0.066, "PBEsol on the mesh": 0.066}, "spin_in_its_sphere_in_HSE06": {"s": 0.007, "p": 0.047}, "isotropic_a_MHz": {"HSE06": 17.2, "DD-PBE0": 16.7, "r²SCAN": 18.3, "PBEsol": 13.1, "PBEsol on the mesh": 13.8}, "core's_part_of_a_in_HSE06_MHz": -3.35, "axial_b_MHz": {"HSE06": 3.61, "DD-PBE0": 3.75, "r²SCAN": 3.86, "PBEsol": 3.38, "PBEsol on the mesh": 3.35}, "principal_values_in_HSE06_MHz": [24.4, 13.6, 13.6], "axis_of_b_in_HSE06": "0.41 0.91 -0.08", "quadrupole_coupling_eQVzz/h_MHz": {"HSE06": 0.78, "DD-PBE0": 0.79, "r²SCAN": 0.78, "PBEsol": 0.67, "PBEsol on the mesh": 0.65}, "η_in_HSE06": 0.34}, {"nucleus": "⁶⁹Ga", "count": 1, "place_Å": "-3.90 -1.33 0.00", "from_the_nearest_atom_with_the_most_spin_Å": 3.25, "neighbours": "4 N at 1.94 to 2.00 Å", "spin_on_each_atom": {"HSE06": -0.002, "DD-PBE0": -0.002, "r²SCAN": -0.002, "PBEsol": -0.001, "PBEsol on the mesh": -0.001}, "spin_in_its_sphere_in_HSE06": {"p": -0.001}, "isotropic_a_MHz": {"HSE06": -8.37, "DD-PBE0": -8.27, "r²SCAN": -9.59, "PBEsol": -8.53, "PBEsol on the mesh": -9.13}, "axial_b_MHz": {"HSE06": 0.62, "DD-PBE0": 0.62, "r²SCAN": 0.65, "PBEsol": 0.5, "PBEsol on the mesh": 0.51}, "principal_values_in_HSE06_MHz": [-9.35, -8.62, -7.12], "axis_of_b_in_HSE06": "0.77 0.59 -0.24", "quadrupole_coupling_eQVzz/h_MHz": {"HSE06": -6.76, "DD-PBE0": -6.8, "r²SCAN": -6.73, "PBEsol": -6.88, "PBEsol on the mesh": -6.8}, "η_in_HSE06": 0.81}, {"nucleus": "⁶⁹Ga", "count": 1, "place_Å": "-2.33 -2.24 -2.55", "from_the_nearest_atom_with_the_most_spin_Å": 3.26, "neighbours": "4 N at 1.92 to 2.00 Å", "spin_on_each_atom": {"HSE06": -0.002, "DD-PBE0": -0.002, "r²SCAN": -0.002, "PBEsol": -0.001, "PBEsol on the mesh": -0.001}, "spin_in_its_sphere_in_HSE06": {"p": -0.001}, "isotropic_a_MHz": {"HSE06": -5.85, "DD-PBE0": -5.66, "r²SCAN": -6.44, "PBEsol": -4.98, "PBEsol on the mesh": -5.36}, "axial_b_MHz": {"HSE06": 0.56, "DD-PBE0": 0.56, "r²SCAN": 0.59, "PBEsol": 0.49, "PBEsol on the mesh": 0.49}, "principal_values_in_HSE06_MHz": [-6.87, -5.96, -4.72], "quadrupole_coupling_eQVzz/h_MHz": {"HSE06": -7.41, "DD-PBE0": -7.41, "r²SCAN": -7.26, "PBEsol": -7.14, "PBEsol on the mesh": -7.22}, "η_in_HSE06": 0.85}], "agreement_between_methods": {"about": "Each is against HSE06. The overlap is 1 − Σ|s − s′|/Σ(|s| + |s′|) over all atoms, and is 1 where their spins are the same. The counts and the mean are over the shells above that have a principal value of 5 MHz or more in HSE06, and the mean is of the changes' sizes, in the principal value whose axis lies nearest to that of HSE06's largest.", "DD-PBE0": {"overlap_of_the_atoms'_spins": 0.98, "shells_with_the_same_sign_of_a": "8 of 8", "same_strongest_shell": true, "mean_change_in_the_largest_principal_value_percent": 3}, "r²SCAN": {"overlap_of_the_atoms'_spins": 0.95, "shells_with_the_same_sign_of_a": "8 of 8", "same_strongest_shell": true, "mean_change_in_the_largest_principal_value_percent": 9}, "PBEsol": {"overlap_of_the_atoms'_spins": 0.76, "shells_with_the_same_sign_of_a": "8 of 8", "same_strongest_shell": false, "mean_change_in_the_largest_principal_value_percent": 20}}, "host_crystal": {"space_group": "P6_3mc", "primitive_cell_Å": ["3.1839 0.0000 0.0000", "-1.5920 2.7574 0.0000", "0.0000 0.0000 5.1846"], "supercell_matrix": [[3, -1, 1], [-2, -3, 2], [1, -2, -2]], "nearest_image_Å": 12.6}, "run_times": ["a rough start in PBEsol or PBEsol+U, an HSE06 relaxation, and the couplings in HSE06 and then in the three other methods, and in PBEsol on a mesh, in VASP (155 atoms): 6,443 s on 32 vCPUs (AMD EPYC)."]}